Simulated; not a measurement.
{"formula": "CeFe4P12", "space_group": "Im-3", "property": "the elastic constants, and the bulk, shear and Young's moduli", "method": {"name": "small strains, starting from the crystal as relaxed in BLYP", "program": "our DFT code", "run_in": "BLYP", "as_run": ["Our DFT code strained the relaxed crystal, in BLYP."], "in_general": "The cell is strained slightly along each independent direction, its atoms are relaxed, and the elastic constants are read from the stresses, in the ground state's own method and magnetic order. The moduli are Hill's means for a dense polycrystal at 0 K. They say how a perfect crystal gives at first, and nothing of when it yields or breaks. Our DFT code, VASP or ABINIT gives the forces and stresses, and our own scripts fit the constants to them. Outside our DFT code they also relax the atoms, and they correct VASP's stress for its cutoff."}, "notes": ["Our DFT code strained the relaxed crystal, in BLYP."], "values": {"bulk_modulus_in_GPa": 129, "shear_modulus_in_GPa": 116, "Young's_modulus_in_GPa": 268}, "structure": {"cell": {"a": 7.958}, "sites": [["Ce", "2a", 0, 0, 0], ["Fe", "8c", 0.25, 0.25, 0.25], ["P", "24g", 0, 0.1498, 0.3503]], "relaxed_in": "BLYP", "starting_structure": "a calculated one from the Materials Project"}, "notes_on_the_results": {"notes": ["Elastic constants in GPa (atoms relaxed under strains of about 1%): C₁₁ = 290, C₁₂ = 48.3, C₄₄ = 113.", "A polycrystal, by Hill's mean: bulk modulus 129 GPa, shear modulus 116 GPa, Young's modulus 268 GPa, Poisson's ratio 0.15."]}, "run_times": {"this_calculation": ["Our DFT code, BLYP relaxation in a fixed cell for the elastic constants, 2 runs (17 atoms, 10×10×10 k-mesh, 4 steps): 94 to 99 s each on 16 vCPUs (AMD EPYC)."]}}